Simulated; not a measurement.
{"series": "Core levels after adsorption of NHx on amorphous HfO₂ with 6.7 OH per nm²", "what_changes": "the number of H", "about": "These values are gathered from the members' own records, and the series may have further members that aren't given here. A pair of members is compared in the methods that have both. The methods disagree on it if two put it in opposite orders, each by more than any stated margin, and it's otherwise too close to tell if one is within that margin. Signs are counted likewise. A percentage is null where the mean size is within the margin. Agreement between methods doesn't show that they're right.", "quantities": [{"quantity": "N 1s binding energy from the clean face's vacuum level, in eV", "methods_and_checks": ["Plane-wave PAW DFT in VASP 6.6.1, as the difference of total energies with and without a core hole, corrected on a surface for the hole's periodic images. Each functional takes the same structure, which r²SCAN+rVV10 in our DFT code relaxed, mostly from a learned potential's proposal. Each element's binding energies are tied to one measured line, so the functionals' agreement on their size shows little, and it's their changes between members that test them. The runs have a frozen core, and on our test molecules r²SCAN's 2p shifts of Al, Si, P and S were on average 6 to 7% larger than all-electron PySCF's, by up to 0.6 eV, and some metals' were off by as large a share or more. A small shift whose initial- and final-state parts nearly cancel can be off by a larger one. A member with unlike atoms of an element gives the sort that its note names. Unless the quantity names an element, that atom can be of another element from one member to the next, as the one that binds comes first. Outside metals each face has its own zero, its vacuum level, so a change of binding energy between faces includes that of their potentials, and spectra wouldn't show it as it stands. Members can differ in their site and coverage, and their own records have the known errors."], "members": [{"member": "NH", "note": "1s of N in NH, bonded to H, and to O and 2 Hf of the surface; its sort is unchecked against measurements", "r²SCAN": 403.38, "HSE06": 403.47, "PBEsol": 403.49}, {"member": "NH3", "note": "1s of N in NH3, bonded to 3 H, and to Hf of the surface; its sort is unchecked against measurements", "r²SCAN": 405.18, "HSE06": 405.23, "PBEsol": 405.06}], "agreement": {"margin": 0.1, "all methods": {"on_each_member's_sign": {"agree": 2, "disagree": 0}, "on_each_pair's_order": {"agree": 1, "disagree": 0}}, "HSE06 against r²SCAN": {"on_each_member's_sign": {"agree": 2, "disagree": 0}, "on_each_pair's_order": {"agree": 1, "disagree": 0}, "mean_difference": 0.07, "mean_absolute_difference_as_percent_of_the_mean_size": 0.0, "mean_absolute_difference_in_changes_between_members_as_percent_of_their_mean_size": 2.2}, "PBEsol against r²SCAN": {"on_each_member's_sign": {"agree": 2, "disagree": 0}, "on_each_pair's_order": {"agree": 1, "disagree": 0}, "mean_difference": -0.005, "mean_absolute_difference_as_percent_of_the_mean_size": 0.0, "mean_absolute_difference_in_changes_between_members_as_percent_of_their_mean_size": 12.8}}}, {"quantity": "shift from the substrate's own line, of a surface atom that the species has changed, in eV", "methods_and_checks": ["Plane-wave PAW DFT in VASP 6.6.1, as the difference of total energies with and without a core hole, corrected on a surface for the hole's periodic images. Each functional takes the same structure, which r²SCAN+rVV10 in our DFT code relaxed, mostly from a learned potential's proposal. Each element's binding energies are tied to one measured line, so the functionals' agreement on their size shows little, and it's their changes between members that test them. The runs have a frozen core, and on our test molecules r²SCAN's 2p shifts of Al, Si, P and S were on average 6 to 7% larger than all-electron PySCF's, by up to 0.6 eV, and some metals' were off by as large a share or more. A small shift whose initial- and final-state parts nearly cancel can be off by a larger one. A member with unlike atoms of an element gives the sort that its note names. Unless the quantity names an element, that atom can be of another element from one member to the next, as the one that binds comes first. Outside metals each face has its own zero, its vacuum level, so a change of binding energy between faces includes that of their potentials, and spectra wouldn't show it as it stands. Members can differ in their site and coverage, and their own records have the known errors."], "members": [{"member": "NH", "note": "4f7/2 of surface Hf bonded to 6 O, and to N of the species; its sort is unchecked against measurements", "r²SCAN": 0.04, "HSE06": 0.06, "PBEsol": 0.03}, {"member": "NH3", "note": "4f7/2 of surface Hf bonded to 6 O, and to N of the species; its sort is unchecked against measurements", "r²SCAN": 0.24, "HSE06": 0.25, "PBEsol": 0.22}], "agreement": {"margin": 0.1, "all methods": {"on_each_member's_sign": {"agree": 1, "disagree": 0, "too_close_to_tell": 1}, "on_each_pair's_order": {"agree": 1, "disagree": 0}}, "HSE06 against r²SCAN": {"on_each_member's_sign": {"agree": 1, "disagree": 0, "too_close_to_tell": 1}, "on_each_pair's_order": {"agree": 1, "disagree": 0}, "mean_difference": 0.015, "mean_absolute_difference_as_percent_of_the_mean_size": 10.7, "mean_absolute_difference_in_changes_between_members_as_percent_of_their_mean_size": 5.0}, "PBEsol against r²SCAN": {"on_each_member's_sign": {"agree": 1, "disagree": 0, "too_close_to_tell": 1}, "on_each_pair's_order": {"agree": 1, "disagree": 0}, "mean_difference": -0.015, "mean_absolute_difference_as_percent_of_the_mean_size": 10.7, "mean_absolute_difference_in_changes_between_members_as_percent_of_their_mean_size": 5.0}}}]}